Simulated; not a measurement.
{"formula": "MnCo2Ga4", "space_group": "P4/mmm", "property": "dilute substitutional solute", "of": {"solute": "Sn"}, "method": {"name": "r²SCAN supercell, relaxed in a fixed cell and corrected for its strain", "program": "dft", "known_error": "In pure non-magnetic metals, plain r²SCAN missed 22 measured heats of solution by 0.13 eV on average and up to 0.5, 32 changes of volume by 0.6 Å³ and up to 3.8, with transition metals' the worst, and 18 bindings with a vacancy by 0.07 eV and up to 0.2, and all three heats at saturation were 0.3 to 0.7 eV too high; no compound was checked; no magnet was checked in this functional."}, "notes": ["One atom of Sn took the place of one of Ga or Co or Mn in an antiferromagnetic supercell of 56 atoms that repeats every 10.0 Å, and the atoms were relaxed in the fixed cell. Each of four unlike sites was calculated.", "An element's sites are numbered in the order in which the structure lists them.", "The remaining notes are on the crystal's structure and ground state.", "r²SCAN puts the magnetic metals Cr, Fe and Co too low in energy beside many of their compounds, so one that has been made can seem unstable, most of all where that element is among its competing phases.", "r²SCAN can give a metal moments that are too large, or that the real one lacks, and can choose the wrong order."], "caution": "The crystal's structure or ground state is in some doubt; see the notes after the results.", "values": {"heat_of_solution_from_its_element_eV": null, "heat_of_solution_at_saturation_eV": null, "change_of_volume_Å3_per_solute_atom": null}, "structure": {"cell": {"a": 4.041, "c": 5.855}, "sites": [["Mn", "1a", 0, 0, 0], ["Co", "1b", 0, 0, 0.5], ["Co", "1c", 0.5, 0.5, 0], ["Ga", "4i", 0, 0.5, 0.2703]], "relaxed_in": "r²SCAN", "starting_structure": "a calculated one from the Alexandria database"}, "ground_state": {"method": "r²SCAN", "program": "dft", "energy_above_hull_meV_per_atom": 31, "magnetic_order": "antiferromagnetic", "kind_of_order_is_decided_in_this_method": false}, "notes_on_the_results": {"notes": ["With the Sn on Co2, a check fails. It changes the moments of atoms over 5.6 Å away by up to 0.6 μB, so the supercell has left the crystal's magnetic state. So the numbers below are only as calculated, and none counts as a value.", "Its heat of solution on Ga is 0.72 eV, counted from grey Sn (space group Fd-3m). By these energies the host lies above a mixture of other phases, and so can't grow in equilibrium. The conditions that those would set stand in for its growth, with a chemical potential, counted from the element at 0 K, of −0.15 eV for Ga. The heat would be 0.75 eV on Co2, 3.15 eV on Mn and 3.48 eV on Co1. None of the compounds of Sn that were calculated would form first in that growth, so the heat at saturation is the same. The higher the heat at saturation, the less dissolves. The host lies 31 meV per atom above its competing phases of other formulas, and is taken as level with them for the chemical potentials, which is a convention: setting them by the host and some of those phases could move a heat by many times that much. r²SCAN puts grey tin about 0.1 eV too low beside the metal, which raises a heat that is counted from it.", "With the Sn on Ga, relaxing moves the nearest atoms: 4 Co by 0.05 Å outwards; 2 Mn by 0.09 Å outwards; 5 Ga by 0.06 Å outwards on average. The Sn ends 0.03 Å off the site, and as nearest neighbours has 4 Co at 2.49 to 2.61 Å, 2 Mn at 2.64 Å and 5 Ga at 2.80 to 2.94 Å. By the cell's stress and the host's bulk modulus, each atom of Sn would swell the crystal by 8.7 Å³, or 64% of a mean atom's volume. For the fixed cell's strain, 0.02 eV has been taken off its energy there. For a large misfit, larger cells changed the heats by up to 0.2 eV in our three tests, and may change them by more. The Sn has next to no moment.", "On Mn the Sn would change the volume by +14.3 Å³, and has 8 Ga at 2.70 Å and 6 Co at 2.72 to 3.14 Å. On Co1 it would change the volume by +24.6 Å³, and has 8 Ga at 2.61 Å and 2 Mn at 2.88 Å.", "No site between the atoms was calculated. Each cell was relaxed again after the Sn had been pushed 0.3 Å off its place, so that no symmetry could hold it. That gained no more than 0.02 eV. A lower form may still have been missed. Zero-point motion and the entropy of vibrations are left out.", "The remaining notes are on the crystal's structure and ground state.", "The magnetic order is undecided, since the lowest states are too close to rank with confidence.", "In its magnetic order, a distortion strains the crystal by up to 1.6%, which is averaged out in the structure that is given."]}, "run_times": {"this_property": ["Choice of a supercell: 1 s on 16 vCPUs (AMD EPYC).", "r²SCAN single point, 7 runs (spin-polarised): from 36 s (14 atoms, 768 k-points) to 19 min (56 atoms, 192 k-points) on 16 vCPUs (Intel Xeon), summing to 42 min.", "r²SCAN relaxation in a fixed cell, 12 runs (56 atoms, 3×3×3 k-mesh, spin-polarised): from 46 s (4 steps) to 6.7 min (5 steps) on 16 vCPUs, summing to 40 min.", "Together these used 22 vCPU-hours.", "Its runs, timed or not, include those on the perfect crystal, but not any shared ones behind its elements' energies and its competing phases."]}}